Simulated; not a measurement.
{"series": "Ions by the loss of NH2 from SnCl₄₋ₙ(NH2)ₙ, in the gas", "what_changes": "the number of Cl ligands that NH2 replaces, n", "about": "These values are gathered from the members' own records, and the series may have further members that aren't given here. A pair of members is compared in the methods that have both. The methods disagree on it if two put it in opposite orders, each by more than any stated margin, and it's otherwise too close to tell if one is within that margin. Signs are counted likewise. A percentage is null where the mean size is within the margin. Agreement between methods doesn't show that they're right.", "quantities": [{"quantity": "the threshold at 0 K of dissociative attachment, with the electron on what is lost, in eV", "methods_and_checks": ["A threshold is the least energy that an electron has to bring for the parts at rest, with no barrier or resonance calculated, and a negative one means that the step gives out energy. Single points in PySCF, in a triple-zeta basis with diffuse functions (quadruple zeta for CCSD(T)), on ωB97X-D3(BJ) structures, with a shared spin–orbit shift and, unless the value is vertical, zero-point energy. A member may never have been made. Each ion has the lowest form that any start reached. Other isomers weren't searched for, and may lie lower. Thresholds of attachment aren't checked against measurements."], "members": [{"member": "e⁻ + SnCl3(NH2) → SnCl3 + NH2⁻", "ωB97M-V": 2.36, "PBE0-D3(BJ)": 2.34, "r²SCAN-D4": 2.23, "B2GP-PLYP-D3(BJ)": 2.34, "CCSD(T)": 2.38}, {"member": "e⁻ + SnCl2(NH2)2 → SnCl2(NH2) + NH2⁻", "ωB97M-V": 2.38, "PBE0-D3(BJ)": 2.35, "r²SCAN-D4": 2.21, "B2GP-PLYP-D3(BJ)": 2.35, "CCSD(T)": 2.4}, {"member": "e⁻ + SnCl(NH2)3 → SnCl(NH2)2 + NH2⁻", "ωB97M-V": 2.43, "PBE0-D3(BJ)": 2.4, "r²SCAN-D4": 2.24, "B2GP-PLYP-D3(BJ)": 2.4, "CCSD(T)": 2.44}, {"member": "e⁻ + Sn(NH2)4 → Sn(NH2)3 + NH2⁻", "ωB97M-V": 2.47, "PBE0-D3(BJ)": 2.42, "r²SCAN-D4": 2.25, "B2GP-PLYP-D3(BJ)": 2.44, "CCSD(T)": 2.49}], "agreement": {"margin": 0.05, "all methods": {"on_each_member's_sign": {"agree": 4, "disagree": 0}, "on_each_pair's_order": {"agree": 0, "disagree": 0, "too_close_to_tell": 6}}, "PBE0-D3(BJ) against ωB97M-V": {"on_each_member's_sign": {"agree": 4, "disagree": 0}, "on_each_pair's_order": {"agree": 3, "disagree": 0, "too_close_to_tell": 3}, "mean_difference": -0.0325, "mean_absolute_difference_as_percent_of_the_mean_size": 1.3, "mean_absolute_difference_in_changes_between_members_as_percent_of_their_mean_size": 23.7}, "r²SCAN-D4 against ωB97M-V": {"on_each_member's_sign": {"agree": 4, "disagree": 0}, "on_each_pair's_order": {"agree": 0, "disagree": 0, "too_close_to_tell": 6}, "mean_difference": -0.177, "mean_absolute_difference_as_percent_of_the_mean_size": 7.4, "mean_absolute_difference_in_changes_between_members_as_percent_of_their_mean_size": 76.3}, "B2GP-PLYP-D3(BJ) against ωB97M-V": {"on_each_member's_sign": {"agree": 4, "disagree": 0}, "on_each_pair's_order": {"agree": 3, "disagree": 0, "too_close_to_tell": 3}, "mean_difference": -0.0275, "mean_absolute_difference_as_percent_of_the_mean_size": 1.1, "mean_absolute_difference_in_changes_between_members_as_percent_of_their_mean_size": 7.9}, "CCSD(T) against ωB97M-V": {"on_each_member's_sign": {"agree": 4, "disagree": 0}, "on_each_pair's_order": {"agree": 3, "disagree": 0, "too_close_to_tell": 3}, "mean_difference": 0.0175, "mean_absolute_difference_as_percent_of_the_mean_size": 0.7, "mean_absolute_difference_in_changes_between_members_as_percent_of_their_mean_size": 7.9}}}, {"quantity": "the threshold at 0 K of dissociative ionisation, in eV", "methods_and_checks": ["A threshold is the least energy that an electron has to bring for the parts at rest, with no barrier or resonance calculated, and a negative one means that the step gives out energy. Single points in PySCF, in a triple-zeta basis with diffuse functions (quadruple zeta for CCSD(T)), on ωB97X-D3(BJ) structures, with a shared spin–orbit shift and, unless the value is vertical, zero-point energy. A member may never have been made. Each ion has the lowest form that any start reached. Other isomers weren't searched for, and may lie lower. The check that follows covers only the members that are marked as within it. On 16 measured thresholds of dissociative ionisation (of halomethanes, three hydrides and three carbonyls), ωB97M-V is off by a mean of 0.25 eV (2.1%), which passes the limit of 3% that was set beforehand, as do its trends."], "members": [{"member": "e⁻ + SnCl3(NH2) → SnCl3⁺ + NH2 + 2 e⁻", "ωB97M-V": 11.7, "PBE0-D3(BJ)": 11.58, "r²SCAN-D4": 11.55, "B2GP-PLYP-D3(BJ)": 11.66, "CCSD(T)": 11.75}, {"member": "e⁻ + SnCl2(NH2)2 → SnCl2(NH2)⁺ + NH2 + 2 e⁻", "ωB97M-V": 11.04, "PBE0-D3(BJ)": 10.93, "r²SCAN-D4": 10.9, "B2GP-PLYP-D3(BJ)": 11.0, "CCSD(T)": 11.1}, {"member": "e⁻ + SnCl(NH2)3 → SnCl(NH2)2⁺ + NH2 + 2 e⁻", "ωB97M-V": 10.37, "PBE0-D3(BJ)": 10.26, "r²SCAN-D4": 10.24, "B2GP-PLYP-D3(BJ)": 10.33, "CCSD(T)": 10.44}, {"member": "e⁻ + Sn(NH2)4 → Sn(NH2)3⁺ + NH2 + 2 e⁻", "note": "Sn(NH2)3⁺ keeps 2 imaginary modes, of up to 77i cm⁻¹, which pushing the atoms that way didn't remove.", "ωB97M-V": 9.7, "PBE0-D3(BJ)": 9.58, "r²SCAN-D4": 9.57, "B2GP-PLYP-D3(BJ)": 9.67, "CCSD(T)": 9.8}], "agreement": {"margin": 0.05, "all methods": {"on_each_member's_sign": {"agree": 4, "disagree": 0}, "on_each_pair's_order": {"agree": 6, "disagree": 0}}, "PBE0-D3(BJ) against ωB97M-V": {"on_each_member's_sign": {"agree": 4, "disagree": 0}, "on_each_pair's_order": {"agree": 6, "disagree": 0}, "mean_difference": -0.115, "mean_absolute_difference_as_percent_of_the_mean_size": 1.1, "mean_absolute_difference_in_changes_between_members_as_percent_of_their_mean_size": 0.6}, "r²SCAN-D4 against ωB97M-V": {"on_each_member's_sign": {"agree": 4, "disagree": 0}, "on_each_pair's_order": {"agree": 6, "disagree": 0}, "mean_difference": -0.137, "mean_absolute_difference_as_percent_of_the_mean_size": 1.3, "mean_absolute_difference_in_changes_between_members_as_percent_of_their_mean_size": 1.0}, "B2GP-PLYP-D3(BJ) against ωB97M-V": {"on_each_member's_sign": {"agree": 4, "disagree": 0}, "on_each_pair's_order": {"agree": 6, "disagree": 0}, "mean_difference": -0.0375, "mean_absolute_difference_as_percent_of_the_mean_size": 0.4, "mean_absolute_difference_in_changes_between_members_as_percent_of_their_mean_size": 0.4}, "CCSD(T) against ωB97M-V": {"on_each_member's_sign": {"agree": 4, "disagree": 0}, "on_each_pair's_order": {"agree": 6, "disagree": 0}, "mean_difference": 0.07, "mean_absolute_difference_as_percent_of_the_mean_size": 0.7, "mean_absolute_difference_in_changes_between_members_as_percent_of_their_mean_size": 2.4}}}, {"quantity": "the threshold at 0 K of dissociative attachment, with the electron on what remains, in eV", "methods_and_checks": ["A threshold is the least energy that an electron has to bring for the parts at rest, with no barrier or resonance calculated, and a negative one means that the step gives out energy. Single points in PySCF, in a triple-zeta basis with diffuse functions (quadruple zeta for CCSD(T)), on ωB97X-D3(BJ) structures, with a shared spin–orbit shift and, unless the value is vertical, zero-point energy. A member may never have been made. Each ion has the lowest form that any start reached. Other isomers weren't searched for, and may lie lower. Thresholds of attachment aren't checked against measurements."], "members": [{"member": "e⁻ + SnCl3(NH2) → SnCl3⁻ + NH2", "ωB97M-V": -1.06, "PBE0-D3(BJ)": -1.11, "r²SCAN-D4": -1.21, "B2GP-PLYP-D3(BJ)": -1.15, "CCSD(T)": -1.02}, {"member": "e⁻ + SnCl2(NH2)2 → SnCl2(NH2)⁻ + NH2", "ωB97M-V": -0.36, "PBE0-D3(BJ)": -0.39, "r²SCAN-D4": -0.5, "B2GP-PLYP-D3(BJ)": -0.43, "CCSD(T)": -0.33}, {"member": "e⁻ + SnCl(NH2)3 → SnCl(NH2)2⁻ + NH2", "ωB97M-V": 0.32, "PBE0-D3(BJ)": 0.31, "r²SCAN-D4": 0.18, "B2GP-PLYP-D3(BJ)": 0.27, "CCSD(T)": 0.34}, {"member": "e⁻ + Sn(NH2)4 → Sn(NH2)3⁻ + NH2", "ωB97M-V": 1.14, "PBE0-D3(BJ)": 1.1, "r²SCAN-D4": 0.94, "B2GP-PLYP-D3(BJ)": 1.09, "CCSD(T)": 1.13}], "agreement": {"margin": 0.05, "all methods": {"on_each_member's_sign": {"agree": 4, "disagree": 0}, "on_each_pair's_order": {"agree": 6, "disagree": 0}}, "PBE0-D3(BJ) against ωB97M-V": {"on_each_member's_sign": {"agree": 4, "disagree": 0}, "on_each_pair's_order": {"agree": 6, "disagree": 0}, "mean_difference": -0.0325, "mean_absolute_difference_as_percent_of_the_mean_size": 4.5, "mean_absolute_difference_in_changes_between_members_as_percent_of_their_mean_size": 1.8}, "r²SCAN-D4 against ωB97M-V": {"on_each_member's_sign": {"agree": 4, "disagree": 0}, "on_each_pair's_order": {"agree": 6, "disagree": 0}, "mean_difference": -0.157, "mean_absolute_difference_as_percent_of_the_mean_size": 21.9, "mean_absolute_difference_in_changes_between_members_as_percent_of_their_mean_size": 2.6}, "B2GP-PLYP-D3(BJ) against ωB97M-V": {"on_each_member's_sign": {"agree": 4, "disagree": 0}, "on_each_pair's_order": {"agree": 6, "disagree": 0}, "mean_difference": -0.065, "mean_absolute_difference_as_percent_of_the_mean_size": 9.0, "mean_absolute_difference_in_changes_between_members_as_percent_of_their_mean_size": 1.9}, "CCSD(T) against ωB97M-V": {"on_each_member's_sign": {"agree": 4, "disagree": 0}, "on_each_pair's_order": {"agree": 6, "disagree": 0}, "mean_difference": 0.02, "mean_absolute_difference_as_percent_of_the_mean_size": 3.5, "mean_absolute_difference_in_changes_between_members_as_percent_of_their_mean_size": 2.2}}}]}